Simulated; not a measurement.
{"formula": "BaAu2SnGe", "space_group": "P4/nmm", "property": "electric field gradients and quadrupole couplings", "method": {"name": "r²SCAN", "program": "dft", "known_error": "These runs use's own PAW data, which differ from the ground state's."}, "notes": ["The gradients are for atoms at rest. Vzz is the tensor's principal value of largest size. A coupling is the size of eQVzz/h, for the isotope's tabulated quadrupole moment Q (Stone, IAEA, INDC(NDS)-0833, 2021). A site's number counts its element's sites in the structure's order.", "Spin–orbit coupling is left out, which can move the gradients at and beside Au and Sn. In our tests it moved some heavy elements' by next to nothing, and Bi's in Bi₂Se₃ by over half."], "caution": "Some of these results are doubtful; see the notes after them.", "values": {"sites": {"Ba": {"Vzz_1e21_V_per_m2": 0.81, "asymmetry": 0.0, "isotope": "137Ba", "quadrupole_coupling_size_MHz": 4.61, "highest_NQR_line_MHz": 2.31}, "Au1": {"Vzz_1e21_V_per_m2": -6.71, "asymmetry": 0.0, "Vzz_axis": "along c", "isotope": "197Au", "quadrupole_coupling_size_MHz": 88.7, "highest_NQR_line_MHz": 44.3}, "Au2": {"Vzz_1e21_V_per_m2": 3.55, "asymmetry": 0.0, "Vzz_axis": "along c (towards a neighbouring Sn)", "isotope": "197Au", "quadrupole_coupling_size_MHz": 46.9, "highest_NQR_line_MHz": 23.5}, "Sn": {"Vzz_1e21_V_per_m2": 4.45, "asymmetry": 0.0}, "Ge": {"Vzz_1e21_V_per_m2": -7.68, "asymmetry": 0.0, "isotope": "73Ge", "quadrupole_coupling_size_MHz": 36.4, "highest_NQR_line_MHz": 6.07}}}, "structure": {"origin_choice": 2, "cell": {"a": 4.764, "c": 10.833}, "sites": [["Ba", "2c", 0.25, 0.25, 0.2575], ["Au", "2a", 0.75, 0.25, 0], ["Au", "2c", 0.25, 0.25, 0.6088], ["Sn", "2c", 0.25, 0.25, 0.8673], ["Ge", "2b", 0.75, 0.25, 0.5]], "relaxed_in": "r²SCAN", "starting_structure": "a calculated one from the Open Quantum Materials Database"}, "ground_state": {"method": "r²SCAN", "program": "dft", "energy_above_hull_meV_per_atom": 7, "magnetic_order": "none"}, "notes_on_the_results": {"notes": ["By Löwdin's projections in the DFT code, Au1's d orbitals hold 9.66 electrons, and dxy + dx²−y² − (dxz + dyz)/2 − dz² is +0.01, with z along the axis of Vzz; Au2's d orbitals hold 9.55 electrons, and dxy + dx²−y² − (dxz + dyz)/2 − dz² is −0.04, with z along the axis of Vzz. These counts move charge from anions to cations, so they compare only between sites with like neighbours, and to about 0.03 electron. A positive imbalance makes Vzz more positive, but uneven p orbitals, which aren't counted, often outweigh it.", "The gradient at Au1 and Au2 is less sure than the known error says. Those of linear gold(I) were 11 to 38% too small, and those of square-planar gold(III) up to 1.9 mm/s off, most of all where the measured one is near zero.", "At Ba, Sn and Ge, a coarser mesh of k-points may change the gradient by up to a quarter, or by 0.04 × 10²¹ V/m² where it is small."]}, "run_times": {"this_property": ["r²SCAN single point with electric field gradients (10 atoms, 1,620 k-points): 2.5 min on 4 vCPUs (Intel Xeon).", "r²SCAN single point with electric field gradients on a coarser k-mesh as a check (10 atoms, 768 k-points): 24 s on 4 vCPUs (Intel Xeon).", "r²SCAN single point (10 atoms, 384 k-points): 50 s on 4 vCPUs (Intel Xeon).", "Together these used 15 vCPU-minutes."]}}